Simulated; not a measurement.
{"formula": "K2EuSi4O10F", "space_group": "P2_1/m", "property": "a calculation that gave no result", "of": {"calculation": "magnetocrystalline anisotropy", "settings": {"functional": "r2SCAN", "self-consistent": true}}, "method": {"name": "magnetocrystalline anisotropy, for the crystal as relaxed in r²SCAN", "program": "dft"}, "notes": ["The remaining notes are on the crystal's structure and ground state.", "r²SCAN puts Eu's filled 4f levels too high, which narrows the gap of a compound of divalent Eu or closes it, and its volume can be 5% too small. It also binds trivalent Eu too weakly, by about 0.6 eV for each Eu atom beyond its usual error, in our test against measurement.", "Beside the open 4f shell of trivalent Ce, Eu or Yb, the gap in r²SCAN usually opens at the 4f levels, and was 4 to 8 times too narrow in our tests on five oxides.", "r²SCAN can choose the wrong magnetic order, or give one to a crystal that really has none."], "caution": "The crystal's structure or ground state is in some doubt; see the notes after the results.", "structure": {"cell": {"a": 11.667, "b": 8.538, "c": 11.836, "beta": 113.06}, "sites": [["K", "2e", 0.0095, 0.25, 0.4702], ["K", "2e", 0.0917, 0.25, 0.0823], ["K", "2e", 0.4686, 0.25, 0.0351], ["K", "2e", 0.5635, 0.25, 0.4434], ["Eu", "4f", 0.2893, 0.0054, 0.713], ["Si", "4f", 0.0069, 0.0705, 0.7553], ["Si", "4f", 0.2172, 0.5711, 0.9691], ["Si", "4f", 0.2522, 0.0722, 0.3813], ["Si", "4f", 0.3894, 0.5639, 0.2341], ["O", "2e", 0.2914, 0.25, 0.3566], ["O", "2e", 0.5862, 0.25, 0.7763], ["O", "2e", 0.8363, 0.25, 0.0369], ["O", "2e", 0.9556, 0.25, 0.7452], ["O", "4f", 0.0806, 0.0366, 0.6699], ["O", "4f", 0.0929, 0.0383, 0.9014], ["O", "4f", 0.1124, 0.0466, 0.2751], ["O", "4f", 0.2558, 0.0465, 0.5144], ["O", "4f", 0.2678, 0.5113, 0.1119], ["O", "4f", 0.3186, 0.5543, 0.9117], ["O", "4f", 0.3505, 0.5422, 0.3527], ["O", "4f", 0.4931, 0.5397, 0.7526], ["F", "2e", 0.332, 0.25, 0.79], ["F", "2e", 0.7537, 0.25, 0.3474]], "relaxed_in": "r²SCAN", "starting_structure": "a measured one from the Crystallography Open Database"}, "ground_state": {"method": "r²SCAN", "program": "dft", "energy_above_hull_meV_per_atom": 0, "magnetic_order": "ferromagnetic", "kind_of_order_is_decided_in_this_method": false}, "notes_on_the_results": {"notes": ["The anisotropy is not settled, since the spins' response to spin–orbit coupling comes out unstable. An unstable response may be the method's fault, or the calculated collinear order may be no minimum.", "The remaining notes are on the crystal's structure and ground state.", "Its Eu has a moment of about 6 μB, which marks it as trivalent, or nearly so. The real trivalent ion has no moment in its ground state, since its orbital moment, which is left out here, cancels its spin. r²SCAN also puts its one empty majority-spin 4f level at or just above the Fermi level, which closes any real gap or makes it far too narrow.", "The magnetic order is undecided, since the lowest states are too close to rank with confidence."]}, "run_times": {"this_calculation": ["r²SCAN single point with force-theorem magnetic anisotropy, stopped by an error, 2 runs (72 atoms, 20 k-points, spin-polarised): 7.4 to 18 min each on 16 vCPUs (AMD EPYC).", "r²SCAN single point with force-theorem magnetic anisotropy, stopped by an error (72 atoms, 20 k-points, spin-polarised): 7.7 min on 32 vCPUs (AMD EPYC).", "Together these used 11 vCPU-hours."]}}